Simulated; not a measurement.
{"formula": "Eu(CH3ON)2(HCO2)3", "space_group": "C2", "property": "relaxed structure and formation energy", "method": {"name": "r²SCAN", "program": "dft", "known_error": "On compounds other than oxides and halides in our tests, it missed measured formation enthalpies by 0.06 eV per atom and volumes by 1.6% on average. Its competing phases and elements may have used any of our builds. Put on one zero, their energies agreed within 0.13 meV per atom in nine of ten, but about one magnetic run in fifty ended in another state."}, "notes": ["The hull is built from a list of measured and predicted phases of these elements, in the same method. Most of those were relaxed by a learned potential and then loosely by DFT, which in a few left the potential's cell as it was.", "The formation energy leaves out zero-point energy, which matters with so much hydrogen, and in our tests those of compounds rich in N–H bonds lay 0.06 to 0.19 eV per atom below their measured enthalpies.", "An organic compound can lie far above the hull and still keep, since its bonds change only over high barriers.", "A label such as H1 counts that element's sites, in the structure's order.", "Another structure of this formula may hold other molecules, as an isomer does, and then isn't a form of the same compound.", "r²SCAN puts Eu's filled 4f levels too high, which narrows the gap of a compound of divalent Eu or closes it, and its volume can be 5% too small. It also binds trivalent Eu too weakly, by about 0.6 eV for each Eu atom beyond its usual error, in our test against measurement.", "Beside the open 4f shell of trivalent Ce, Eu or Yb, the gap in r²SCAN usually opens at the 4f levels, and was 4 to 8 times too narrow in our tests on five oxides.", "r²SCAN can choose the wrong magnetic order, or give one to a crystal that really has none."], "caution": "Some of these results are doubtful; see the notes after them.", "values": {"formation_energy_eV_per_atom": -0.989, "energy_above_hull_meV_per_atom": 128, "cohesive_energy_eV_per_atom": 4.73, "band_gap_eV": 0.63, "gap_is_direct": false, "least_direct_gap_eV": 0.64, "density_g_per_cm3": 2.43, "volume_Å3_per_atom": 10.3, "magnetic_order": "ferromagnetic", "kind_of_order_is_decided_in_this_method": false, "net_moment_μB_per_formula_unit": 6.0, "dimensions_of_bonding": 3, "is_polar": true, "nearest_neighbours_Å": {"N–H": 1.01, "H–C": 1.09, "C–O": 1.24, "Eu–O": 2.37}, "neighbours": {"N": "2 H at 1.01 and 1.02 Å (121° apart) and 1 C at 1.31 Å", "H1, H2 and H4": "1 C at 1.09 to 1.10 Å", "H3 and H5": "1 N at 1.01 to 1.02 Å, facing 1 O at 2.01 to 2.09 Å (N–H···O 152 to 166°)", "Eu": "8 O at 2.37 to 2.47 Å", "C1 and C3": "1 H at 1.09 to 1.10 Å and 2 O at 1.25 to 1.26 Å (O–C–O 124 to 125°)", "C2": "1 H at 1.10 Å, 1 O at 1.24 Å and 1 N at 1.31 Å (O–C–N 125°)", "O1, O2, O3 and O4": "1 C at 1.24 to 1.26 Å and 1 Eu at 2.37 to 2.47 Å"}, "lowest_mixture_of_other_formulas": [{"formula": "NH4HCO3", "space_group": "Pccn", "share_of_atoms": 0.6, "formation_energy_eV_per_atom": -0.936, "structure_is_from": "the Materials Project"}, {"formula": "EuCO3", "space_group": "Pnma", "share_of_atoms": 0.2, "formation_energy_eV_per_atom": -2.392, "structure_is_from": "the Materials Project"}, {"formula": "NH4CH2O2N", "space_group": "Ibam", "share_of_atoms": 0.11, "formation_energy_eV_per_atom": -0.701, "structure_is_from": "the Materials Project"}, {"formula": "C", "share_of_atoms": 0.09}], "energy_above_that_mixture_meV_per_atom": 128}, "measured": ["Measured at an unlisted temperature: a = 11.416 Å, b = 7.199 Å, c = 6.640 Å and β = 109.83° (Samarasekere et al., Crystal Growth & Design, 2015; COD 4512645). The relaxed volume is 0.3% larger. In the measured cell, the relaxed fractional coordinates put every atom but H within 0.17 Å of its measured place, and every H within 0.24 Å. A measured place of H is often rough, above all where it was found with X-rays, which hardly see H and put it too near the atom that it is bonded to.", "Measured: volume 10.27 Å³/atom (293 K, diffraction)."], "structure": {"cell": {"a": 11.521, "b": 7.176, "c": 6.582, "beta": 108.89}, "sites": [["N", "4c", 0.1499, 0, 0.9699], ["H", "2a", 0, 0.5902, 0], ["H", "4c", 0.0132, 0.9682, 0.6871], ["H", "4c", 0.123, 0.1345, 0.9692], ["H", "4c", 0.1941, 0.1663, 0.3824], ["H", "4c", 0.2172, 0.9455, 0.0975], ["Eu", "2b", 0, 0.5179, 0.5], ["C", "2a", 0, 0.4378, 0], ["C", "4c", 0.0892, 0.8959, 0.8057], ["C", "4c", 0.2435, 0.2309, 0.5386], ["O", "4c", 0.0052, 0.3554, 0.8338], ["O", "4c", 0.1129, 0.7297, 0.7813], ["O", "4c", 0.1453, 0.6953, 0.3754], ["O", "4c", 0.182, 0.3367, 0.6182]], "relaxed_in": "r²SCAN", "before_relaxation": {"source": "a measured one from the Crystallography Open Database", "space_group": "C2", "cell": {"a": 11.416, "b": 7.199, "c": 6.64, "beta": 109.83}, "sites": [["N", "4c", 0.1534, 0, 0.9626], ["H", "2a", 0, 0.5775, 0], ["H", "4c", 0.0267, 0.962, 0.6989], ["H", "4c", 0.1336, 0.1138, 0.9714], ["H", "4c", 0.196, 0.1775, 0.3974], ["H", "4c", 0.2148, 0.9512, 0.0624], ["Eu", "2b", 0, 0.5166, 0.5], ["C", "2a", 0, 0.4483, 0], ["C", "4c", 0.0922, 0.9029, 0.8026], ["C", "4c", 0.2365, 0.2209, 0.5356], ["O", "4c", 0.0086, 0.3695, 0.8383], ["O", "4c", 0.11, 0.739, 0.7694], ["O", "4c", 0.1543, 0.6785, 0.3824], ["O", "4c", 0.1736, 0.3163, 0.618]]}}, "notes_on_the_results": {"notes": ["DFT reaches this structure both by itself and after a learned potential has taken the relaxation's first steps. No distortion of lower symmetry was looked for, except any that an order of spins or orbitals brings, so the crystal may be unstable against one.", "The lowest orders that were compared lie within 1 meV per magnetic atom of each other, so in this method the crystal would order only below about 10 K, if at all, unless other pairs of spins couple more strongly.", "The formation energy is relative to N₂ molecules, H₂ molecules, distorted bcc Eu (antiferromagnetic in r²SCAN), graphite and O₂ molecules.", "Another structure of this formula, a measured one (COD 1562660) in space group C222_1, lies 4 meV per atom below the crystal, which counts as a tie, and its volume is about 5% larger.", "Its Eu has a moment of about 6 μB, which marks it as trivalent, or nearly so. The real trivalent ion has no moment in its ground state, since its orbital moment, which is left out here, cancels its spin. r²SCAN also puts its one empty majority-spin 4f level at or just above the Fermi level, which closes any real gap or makes it far too narrow.", "The magnetic order is undecided, since the lowest states are too close to rank with confidence.", "The gap depends on the order: in r²SCAN and on the same k-points, another state, with opposed spins and no net moment, has a gap that is 0.06 eV wider.", "The band gap is indirect, from the zone-boundary point k = (1, 0, −0.5) to the zone-boundary point k = (1, 0, 0). Both edges of the gap belong to the majority spin. The least direct gap within one spin lies at the zone-boundary point k = (1, 0, −0.5). Here k is in the reciprocal axes of the conventional cell."]}, "run_times": {"relaxation_and_ground_state": ["The learned potential PET-OMat, first guess at the structure, which DFT may not use (25 atoms): 22 s on 4 vCPUs (AMD EPYC).", "r²SCAN single point (25 atoms, 36 k-points, spin-polarised): 34 s on 4 vCPUs (AMD EPYC).", "r²SCAN single point, 15 runs (spin-polarised): from 12 s (25 atoms, 48 k-points) to 38 s (50 atoms, 80 k-points) on 16 vCPUs (AMD EPYC), summing to 4.6 min.", "r²SCAN relaxation, 2 runs (25 atoms, spin-polarised): 31 s (48 k-points, 9 steps) and 40 s (75 k-points, 10 steps) on 16 vCPUs (AMD EPYC).", "r²SCAN single point with band energies, 3 runs (25 atoms, 160 k-points, spin-polarised): from 28 s (bands at 15 k-points) to 48 s (bands at 149 k-points) on 16 vCPUs (AMD EPYC), summing to 1.8 min.", "Together these used 2.1 vCPU-hours."]}}